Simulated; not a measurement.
{"formula": "RbNi(CN)2Cl", "space_group": "I4/mmm", "property": "Bader charges", "method": {"name": "r²SCAN, with Bader's analysis of the density", "program": "our DFT code", "known_error": "In our tests on over 100 crystals, our DFT code's and VASP's mean charges of an element differed by 0.01 e in the median, and by about 0.3 e at most, in perchlorates, where our DFT code's match a calculation with all the electrons."}, "notes": ["Sites are numbered by element in the order of the structure's list, and are given only where an element's atoms differ by 0.05 e or more.", "A Bader charge is not an oxidation state: in a salt it's usually smaller, and in an alloy it also counts how the atoms share the space.", "Our own script averages the atoms' charges, and gives any maximum of the density on a bond between two like atoms of a non-metal or metalloid to those atoms.", "The remaining notes are on the crystal's structure and ground state.", "r²SCAN can choose the wrong magnetic order, or give one to a crystal that really has none."], "caution": "The crystal's structure or ground state is in some doubt; see the notes after the results.", "structure": {"cell": {"a": 7.054, "c": 10.958}, "sites": [["Rb", "4d", 0, 0.5, 0.25], ["Ni", "2a", 0, 0, 0], ["Ni", "2b", 0, 0, 0.5], ["C", "8h", 0.1827, 0.1827, 0], ["N", "8h", 0.2991, 0.2991, 0], ["Cl", "4e", 0, 0, 0.2745]], "relaxed_in": "r²SCAN", "starting_structure": "a calculated one from the Materials Project"}, "values": {"mean_charges_e": {"Rb": 0.91, "Ni": 1.07, "C": 0.85, "N": -1.47, "Cl": -0.74}, "charges_of_unlike_sites_e": {"Ni1": 0.82, "Ni2": 1.31}, "mean_basin_volumes_Å3": {"Rb": 31.1, "Ni": 9.7, "C": 11.2, "N": 19.6, "Cl": 33.3}}, "ground_state": {"method": "r²SCAN", "program": "our DFT code", "energy_above_hull_meV_per_atom": 178, "magnetic_order": "antiferromagnetic"}, "notes_on_the_results": {"notes": ["The remaining notes are on the crystal's structure and ground state.", "Without a U, the gap in r²SCAN of a compound with moments on an open d shell can be several times too narrow."]}, "run_times": {"this_property": ["Our DFT code, r²SCAN single point with Bader charges (28 atoms, 108 k-points, spin-polarised): 40 s on 16 vCPUs (AMD EPYC)."]}}